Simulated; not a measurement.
{"formula": "CsSn2Cl5", "space_group": "I4/mcm", "property": "orbital make-up of the electronic states", "method": {"name": "r²SCAN+rVV10, with Löwdin's projections of the states", "program": "our DFT code", "known_error": "In our tests on 61 crystals, our DFT code and VASP agreed within 0.05 eV on a centre and 1 point on a share nine times in ten, but another choice of orbitals often changes a share by 10 to 60% of itself, and typically moves a centre by 0.1 eV, or by 0.3 for an early metal's d and 0.7 for a metal's p."}, "notes": ["Our DFT code projects the states on free atoms' orbitals, made orthogonal by Löwdin's method, and our own script averages over energy, so counts and shares are approximate.", "A shell's centre is the mean energy of the middle 80% of its filled states, over all its element's atoms, and its marks are the means around their 10% and 90% points. Its count includes its share of the bonds, so a formally empty shell has one too.", "Energies are from the valence-band top, and states are counted down to −17 eV. A shell may have gaps between its marks, so its centre is a mean and needn't be a level. Weight in a distant band can pull a mark far out, and the centre too.", "The shares of the highest filled and the lowest empty state are means over any states that are degenerate with them. Those within 0.3 eV can differ, since a flatter band nearby can outweigh that state.", "The rest of the states lies in shells that aren't named, such as most elements' outer s, or in no orbital, as between the atoms. Most metals' empty p shells aren't projected on, so their neighbours' counts and shares take in part of that weight.", "The empty d shell of Cs isn't projected on, so the other atoms' shares take in part of that weight.", "These states are calculated without spin–orbit coupling, which would split Cs 5p and Sn 5p.", "The remaining notes are on the crystal's structure and ground state.", "The gap of a halide in r²SCAN+rVV10 is typically 25 to 35% too narrow, by our tests."], "structure": {"cell": {"a": 8.067, "c": 14.77}, "sites": [["Cs", "4a", 0, 0, 0.25], ["Sn", "8h", 0.1788, 0.6788, 0], ["Cl", "4c", 0, 0, 0], ["Cl", "16l", 0.1643, 0.6643, 0.3738]], "relaxed_in": "r²SCAN+rVV10", "starting_structure": "a measured one from the Crystallography Open Database"}, "values": {"filled_shells": {"Cs 5p": {"electrons_per_atom": 6.0, "centre_eV": -6.54, "lower_mark_eV": -6.6, "upper_mark_eV": -6.0}, "Sn 5s": {"electrons_per_atom": 1.9, "centre_eV": -4.21, "lower_mark_eV": -7.2, "upper_mark_eV": -0.2}, "Sn 5p": {"electrons_per_atom": 1.4, "centre_eV": null, "lower_mark_eV": null, "upper_mark_eV": -1.0}, "Cl 3p": {"electrons_per_atom": 5.5, "centre_eV": -2.12, "lower_mark_eV": -4.1, "upper_mark_eV": -0.9}}, "shares_within_0.3_eV_of_the_valence_band_top_percent": {"Cl 3p": 60, "Sn 5s": 30, "Sn 5p": 8, "the rest": 1}, "shares_within_0.3_eV_of_the_conduction_band_bottom_percent": {"Sn 5p": 84, "Cl 3p": 8, "the rest": 8}, "shares_of_the_highest_filled_state_percent": {"Cl 3p": 61, "Sn 5s": 30, "Sn 5p": 7, "the rest": 1}, "shares_of_the_lowest_empty_state_percent": {"Sn 5p": 96, "the rest": 4}}, "ground_state": {"method": "r²SCAN+rVV10", "program": "our DFT code", "energy_above_hull_meV_per_atom": 0, "magnetic_order": "none"}, "notes_on_the_results": {"notes": ["Part of Sn 5p lies far down, among the s bands, which pull its lower mark down to −14.5 eV, and can pull its centre too, which comes out at −4.48 eV, so neither is given as a value.", "The highest energy at which Cs 5p holds most of the states is −6.45 eV, and the next band begins 0.10 eV above that."]}, "run_times": {"this_property": ["Our DFT code, r²SCAN+rVV10 single point with density of states (16 atoms, 4×4×4 k-mesh, 8×8×8 k-mesh for the density of states): 23 s on 16 vCPUs (AMD EPYC)."]}}